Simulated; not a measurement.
{"material": "GaN/In₀.₂₅Al₀.₆₈₇₅Ga₀.₀₆₂₅N on GaN(0001)", "family": "junctions of wurtzite nitrides and oxides", "design": {"substrate": "GaN", "face": "0001", "first": "GaN", "second": "In0.25Al0.6875Ga0.0625N"}, "junction": "GaN/In₀.₂₅Al₀.₆₈₇₅Ga₀.₀₆₂₅N on GaN(0001)", "substrate": "GaN", "face": "0001", "method": "VASP 6.6.1, with our DFT code for larger cells. Each layer is strained to the substrate's lattice and relaxed in r²SCAN+rVV10. Its band edges are HSE06's, plus the shift that spin–orbit coupling gives the valence edge in r²SCAN. A superlattice of the two, relaxed in r²SCAN, lines them up. An alloy's conduction edge is the centre of its lowest unfolded valley. For the second layer, our DFT code then relaxed the small cell and several random ones of 256 atoms in r²SCAN+rVV10, under the same strain, and calculated their levels in HSE06. The random cells' mean edges take the place of the small cell's. They are lined up with that cell by the mean potential at their atoms. The two programs' energies are matched at the small cell's highest filled and lowest empty levels, and our DFT code's unfolded weights are scaled to match VASP's in the small cell. The superlattice, the spin–orbit shift and the structures that are shown are the small cell's.", "check_against_measurements": {"summary": "Against ten measured wurtzite junctions, all with GaN or ZnO as one side, changes in the barrier for holes were worse than predicting none. That comes from ScAlN on GaN, which missed a second-hand value (Jin et al., 2020, as quoted by Lonergan et al., 2026) by 0.79 eV. Our DFT code gives the same barrier within 0.01, and the cause is unchecked. Scandium was left out of these rules after that was seen. The other nine missed by 0.07 on average, where their measured barriers average only 0.11 and none is over 0.25, so they miss the bar too. Of four barriers for electrons, two came out at about half the measured value, and one at over twice it. Larger barriers are unchecked, and the gaps weren't scored.", "properties": {"barrier for electrons": {"bar": "missed, with only four measured junctions against the six needed, which were 0.18 eV off on barriers that average 0.33", "least_change_taken_as_resolved": "0.35 eV"}, "barrier for holes": {"bar": "missed, with an error in a change of 0.25 eV, or 0.09 without one junction with scandium, where predicting no change has 0.17 and the bar is half of that", "least_change_taken_as_resolved": "0.35 eV"}}, "failed": {"barrier for holes, counting one junction with scandium, which was then left out of the family": "an error in a change of 0.25 eV, against a bar of 0.09 and 0.17 for predicting no change"}}, "limits": "The atoms are at rest and the interfaces abrupt. Each layer is taken as coherent and uniform, whether or not it could be grown so. This method's gaps are mostly too small, by up to about 0.3 eV in cubic III–V compounds, 0.5 in cubic II–VI ones and 0.9 in ZnO, so it can close a narrow gap that is really open. On this polar face the layers' polarisation gives them fields. The barriers are the steps at the interfaces, without those. In the second layer, the small cell lines indium up in a chain, which tends to lift and split its top valence levels. That is why the edges are from larger cells. The splitting and the structures that are shown, the superlattice's too, have the chain, and aren't the random alloy's. The random cells' standard errors are only from the scatter between them, and their edges aren't known to have converged with their size. In the second layer, the highest level of some random cells is a tail state with little of Γ's weight, and their band itself lies lower. The line-up is the mean over two cuts of the alloy's cell, of which the first is shown. The check against measurements was made without the larger cells, so it doesn't test that step.", "definition": "A barrier is the step in energy that a carrier meets in passing from the first layer into the second, as the mean of the superlattice's two interfaces. For electrons it is the second layer's conduction edge less the first's, and for holes the first layer's valence edge less the second's.", "barriers_eV": {"HSE06": {"electrons": -0.043, "holes": 0.275}, "HSE06 with spin–orbit coupling": {"electrons": -0.043, "holes": 0.278}}, "alignment_as_calculated": "of type II, with electrons in the second layer and holes in the first, whose edges lie 3.18 eV apart, though its smaller barrier is near enough to zero for the method's error to change the type", "fields_along_0001_in_the_superlattices_layers_MV_per_cm": [-0.7, -0.1], "first_layer": {"material": "GaN", "cell": "four atoms", "unstrained_a_by_Vegards_law_A": 3.182, "mean_strain_in_plane_percent": 0.0, "strain_along_growth_axis_percent": -0.0, "mean_tensile_stress_in_plane_GPa": 0.0, "mean_bond_lengths_A": {"Ga–N": 1.947}, "band_gap_eV": {"HSE06": 3.224, "HSE06 with spin–orbit coupling": 3.223}, "HSE06_valleys_above_conduction_edge_eV": {"Γ": [-0.0], "U": [2.18, 2.18, 2.18], "K": [3.11], "M": [3.15, 3.15, 3.15]}, "r2SCAN_splitting_of_top_two_valence_bands_eV": 0.004, "structure_before_relaxing": {"cell_A": [[3.182, 0.0, 0.0], [-1.591, 2.756, 0.0], [0.0, 0.0, 5.181]], "symbols": ["Ga", "N", "Ga", "N"], "positions_A": [[0.0, 1.837, 1.295], [0.0, 1.837, 3.238], [1.591, 0.919, 3.886], [1.591, 0.919, 0.648]]}, "structure_after_relaxing": {"cell_A": [[3.182, 0.0, 0.0], [-1.591, 2.756, 0.0], [0.0, 0.0, 5.181]], "symbols": ["Ga", "N", "Ga", "N"], "positions_A": [[0.0, 1.837, 1.291], [0.0, 1.837, 3.243], [1.591, 0.919, 3.881], [1.591, 0.919, 0.652]]}}, "second_layer": {"material": "In0.25Al0.6875Ga0.0625N", "cell": "one special quasirandom structure of 32 atoms, and 12 random cells of 256 for its edges", "unstrained_a_by_Vegards_law_A": 3.217, "mean_strain_in_plane_percent": -1.09, "strain_along_growth_axis_percent": 1.03, "mean_tensile_stress_in_plane_GPa": -3.9, "mean_bond_lengths_A": {"Al–N": 1.904, "Ga–N": 1.959, "In–N": 2.099}, "band_gap_eV": {"HSE06": 3.456, "HSE06 with spin–orbit coupling": 3.457}, "standard_errors_of_the_random_cells_mean_eV": {"valence_edge": 0.021, "conduction_edge": 0.006, "gap": 0.026}, "small_cells_HSE06_valleys_above_its_own_conduction_edge_eV": {"Γ": [0.0], "U": [1.88, 1.84, 1.85], "K": [2.31], "M": [2.73, 2.69, 2.66]}, "small_cells_r2SCAN_splitting_of_top_two_valence_bands_by_strain_and_its_low_symmetry_eV": 0.135, "small_cells_own_highest_level_above_the_valence_edge_eV": 0.034, "structure_before_relaxing": {"cell_A": [[6.364, 0.0, 0.0], [-3.182, 5.511, 0.0], [0.0, 0.0, 10.406]], "symbols": ["In", "N", "Al", "N", "Al", "N", "Al", "N", "In", "N", "Al", "N", "Al", "N", "Al", "N", "Al", "N", "Al", "N", "In", "N", "Ga", "N", "Al", "N", "Al", "N", "Al", "N", "In", "N"], "positions_A": [[0.0, 1.837, 1.301], [0.0, 1.837, 3.252], [1.591, 0.919, 3.902], [1.591, 0.919, 0.65], [0.0, 1.837, 6.504], [0.0, 1.837, 8.455], [1.591, 0.919, 9.105], [1.591, 0.919, 5.853], [-1.591, 4.593, 1.301], [-1.591, 4.593, 3.252], [0.0, 3.674, 3.902], [0.0, 3.674, 0.65], [-1.591, 4.593, 6.504], [-1.591, 4.593, 8.455], [0.0, 3.674, 9.105], [0.0, 3.674, 5.853], [3.182, 1.837, 1.301], [3.182, 1.837, 3.252], [4.773, 0.919, 3.902], [4.773, 0.919, 0.65], [3.182, 1.837, 6.504], [3.182, 1.837, 8.455], [4.773, 0.919, 9.105], [4.773, 0.919, 5.853], [1.591, 4.593, 1.301], [1.591, 4.593, 3.252], [3.182, 3.674, 3.902], [3.182, 3.674, 0.65], [1.591, 4.593, 6.504], [1.591, 4.593, 8.455], [3.182, 3.674, 9.105], [3.182, 3.674, 5.853]]}, "structure_after_relaxing": {"cell_A": [[6.364, 0.0, 0.0], [-3.182, 5.511, 0.0], [0.0, 0.0, 10.444]], "symbols": ["In", "N", "Al", "N", "Al", "N", "Al", "N", "In", "N", "Al", "N", "Al", "N", "Al", "N", "Al", "N", "Al", "N", "In", "N", "Ga", "N", "Al", "N", "Al", "N", "Al", "N", "In", "N"], "positions_A": [[0.018, 1.863, 1.312], [-0.001, 1.849, 3.448], [1.572, 0.913, 3.983], [1.722, 0.984, 0.512], [-0.006, 1.818, 6.498], [0.025, 1.846, 8.449], [1.599, 0.91, 9.08], [1.465, 0.86, 5.846], [-1.527, 4.6, 1.369], [-1.579, 4.586, 3.492], [0.005, 3.67, 4.014], [0.157, 3.763, 0.444], [-1.599, 4.607, 6.465], [-1.489, 4.663, 8.38], [0.014, 3.7, 9.003], [0.002, 3.666, 5.912], [3.169, 1.804, 1.345], [3.164, 1.812, 3.312], [4.773, 0.896, 3.917], [4.66, 0.837, 0.687], [3.196, 1.836, 6.493], [3.165, 1.73, 8.575], [4.768, 0.89, 9.142], [4.9, 0.845, 5.793], [1.564, 4.587, 1.347], [1.549, 4.582, 3.282], [3.154, 3.68, 3.909], [3.066, 3.603, 0.871], [1.59, 4.61, 6.458], [1.485, 4.642, 8.333], [3.164, 3.711, 9.187], [3.168, 3.819, 5.807]]}}, "superlattice_before_relaxing": {"cell_A": [[6.364, 0.0, 0.0], [-3.182, 5.511, 0.0], [0.0, 0.0, 31.209]], "symbols": ["Ga", "N", "Ga", "N", "Ga", "N", "Ga", "N", "Ga", "N", "Ga", "N", "Ga", "N", "Ga", "N", "Ga", "N", "Ga", "N", "Ga", "N", "Ga", "N", "Ga", "N", "Ga", "N", "Ga", "N", "Ga", "N", "Ga", "N", "Ga", "N", "Ga", "N", "Ga", "N", "Ga", "N", "Ga", "N", "Ga", "N", "Ga", "N", "In", "N", "Al", "N", "Al", "N", "Al", "N", "In", "N", "Al", "N", "Al", "N", "Al", "N", "Al", "N", "Al", "N", "In", "N", "Ga", "N", "Al", "N", "Al", "N", "Al", "N", "In", "N", "In", "N", "Al", "N", "In", "N", "Al", "N", "Al", "N", "Al", "N", "Al", "N", "Al", "N"], "positions_A": [[0.0, 1.837, 1.291], [-0.0, 1.837, 3.243], [1.591, 0.919, 3.881], [1.591, 0.919, 0.652], [0.0, 1.837, 6.471], [-0.0, 1.837, 8.423], [1.591, 0.919, 9.062], [1.591, 0.919, 5.833], [0.0, 1.837, 11.652], [-0.0, 1.837, 13.604], [1.591, 0.919, 14.243], [1.591, 0.919, 11.014], [-1.591, 4.593, 1.291], [-1.591, 4.593, 3.243], [-0.0, 3.674, 3.881], [0.0, 3.674, 0.652], [-1.591, 4.593, 6.471], [-1.591, 4.593, 8.423], [-0.0, 3.674, 9.062], [0.0, 3.674, 5.833], [-1.591, 4.593, 11.652], [-1.591, 4.593, 13.604], [-0.0, 3.674, 14.243], [0.0, 3.674, 11.014], [3.182, 1.837, 1.291], [3.182, 1.837, 3.243], [4.773, 0.919, 3.881], [4.773, 0.919, 0.652], [3.182, 1.837, 6.471], [3.182, 1.837, 8.423], [4.773, 0.919, 9.062], [4.773, 0.919, 5.833], [3.182, 1.837, 11.652], [3.182, 1.837, 13.604], [4.773, 0.919, 14.243], [4.773, 0.919, 11.014], [1.591, 4.593, 1.291], [1.591, 4.593, 3.243], [3.182, 3.674, 3.881], [3.182, 3.674, 0.652], [1.591, 4.593, 6.471], [1.591, 4.593, 8.423], [3.182, 3.674, 9.062], [3.182, 3.674, 5.833], [1.591, 4.593, 11.652], [1.591, 4.593, 13.604], [3.182, 3.674, 14.243], [3.182, 3.674, 11.014], [0.018, 1.863, 16.854], [-0.001, 1.849, 18.991], [1.572, 0.913, 19.526], [1.722, 0.984, 16.055], [-0.006, 1.818, 22.04], [0.025, 1.846, 23.992], [1.599, 0.91, 24.622], [1.465, 0.86, 21.388], [-1.527, 4.6, 16.912], [-1.579, 4.586, 19.034], [0.005, 3.67, 19.557], [0.157, 3.763, 15.987], [-1.599, 4.607, 22.007], [-1.489, 4.663, 23.923], [0.014, 3.7, 24.545], [0.002, 3.666, 21.455], [3.169, 1.804, 16.888], [3.164, 1.812, 18.854], [4.773, 0.896, 19.46], [4.66, 0.837, 16.23], [3.196, 1.836, 22.035], [3.165, 1.73, 24.118], [4.768, 0.89, 24.685], [4.9, 0.845, 21.335], [1.564, 4.587, 16.89], [1.549, 4.582, 18.824], [3.154, 3.68, 19.452], [3.066, 3.603, 16.413], [1.59, 4.61, 22.001], [1.485, 4.642, 23.876], [3.164, 3.711, 24.729], [3.168, 3.819, 21.35], [0.018, 1.863, 27.299], [-0.001, 1.849, 29.435], [1.572, 0.913, 29.97], [1.722, 0.984, 26.499], [-1.527, 4.6, 27.356], [-1.579, 4.586, 29.479], [0.005, 3.67, 30.001], [0.157, 3.763, 26.431], [3.169, 1.804, 27.332], [3.164, 1.812, 29.299], [4.773, 0.896, 29.904], [4.66, 0.837, 26.674], [1.564, 4.587, 27.334], [1.549, 4.582, 29.269], [3.154, 3.68, 29.896], [3.066, 3.603, 26.858]]}, "superlattice_after_relaxing": {"cell_A": [[6.364, 0.0, 0.0], [-3.182, 5.511, 0.0], [0.0, 0.0, 31.209]], "symbols": ["Ga", "N", "Ga", "N", "Ga", "N", "Ga", "N", "Ga", "N", "Ga", "N", "Ga", "N", "Ga", "N", "Ga", "N", "Ga", "N", "Ga", "N", "Ga", "N", "Ga", "N", "Ga", "N", "Ga", "N", "Ga", "N", "Ga", "N", "Ga", "N", "Ga", "N", "Ga", "N", "Ga", "N", "Ga", "N", "Ga", "N", "Ga", "N", "In", "N", "Al", "N", "Al", "N", "Al", "N", "In", "N", "Al", "N", "Al", "N", "Al", "N", "Al", "N", "Al", "N", "In", "N", "Ga", "N", "Al", "N", "Al", "N", "Al", "N", "In", "N", "In", "N", "Al", "N", "In", "N", "Al", "N", "Al", "N", "Al", "N", "Al", "N", "Al", "N"], "positions_A": [[-0.026, 1.817, 1.27], [-0.017, 1.82, 3.225], [1.576, 0.902, 3.859], [1.579, 0.909, 0.648], [-0.009, 1.828, 6.457], [-0.003, 1.833, 8.413], [1.585, 0.913, 9.058], [1.58, 0.908, 5.815], [-0.005, 1.833, 11.659], [-0.005, 1.834, 13.624], [1.618, 0.935, 14.223], [1.589, 0.917, 11.017], [-1.62, 4.572, 1.26], [-1.61, 4.576, 3.219], [-0.016, 3.66, 3.858], [-0.01, 3.661, 0.654], [-1.6, 4.584, 6.458], [-1.594, 4.588, 8.413], [-0.006, 3.668, 9.059], [-0.012, 3.664, 5.815], [-1.597, 4.59, 11.657], [-1.598, 4.592, 13.622], [0.026, 3.692, 14.213], [-0.002, 3.673, 11.019], [3.166, 1.825, 1.283], [3.171, 1.825, 3.232], [4.761, 0.905, 3.872], [4.742, 0.896, 0.607], [3.169, 1.826, 6.459], [3.175, 1.83, 8.414], [4.77, 0.914, 9.047], [4.762, 0.908, 5.824], [3.189, 1.841, 11.637], [3.2, 1.85, 13.583], [4.758, 0.913, 14.268], [4.775, 0.92, 10.999], [1.577, 4.578, 1.284], [1.581, 4.58, 3.233], [3.17, 3.661, 3.872], [3.147, 3.649, 0.593], [1.578, 4.582, 6.459], [1.584, 4.586, 8.414], [3.179, 3.67, 9.047], [3.171, 3.664, 5.824], [1.599, 4.597, 11.637], [1.612, 4.607, 13.582], [3.169, 3.667, 14.266], [3.184, 3.675, 10.998], [0.019, 1.857, 16.902], [0.023, 1.866, 19.026], [1.601, 0.934, 19.535], [1.748, 1.01, 16.141], [0.012, 1.833, 22.042], [0.034, 1.855, 23.995], [1.605, 0.918, 24.63], [1.488, 0.873, 21.397], [-1.568, 4.603, 16.913], [-1.56, 4.606, 19.042], [0.034, 3.694, 19.555], [0.155, 3.769, 16.124], [-1.577, 4.622, 22.019], [-1.475, 4.672, 23.933], [0.022, 3.705, 24.562], [0.022, 3.684, 21.456], [3.193, 1.849, 16.897], [3.195, 1.852, 18.864], [4.799, 0.916, 19.475], [4.659, 0.859, 16.243], [3.215, 1.849, 22.052], [3.173, 1.739, 24.133], [4.778, 0.897, 24.692], [4.915, 0.856, 21.349], [1.601, 4.601, 16.88], [1.599, 4.601, 18.824], [3.184, 3.706, 19.489], [3.071, 3.612, 16.243], [1.604, 4.623, 22.017], [1.491, 4.648, 23.89], [3.175, 3.723, 24.735], [3.187, 3.835, 21.377], [0.014, 1.854, 27.325], [-0.016, 1.825, 29.469], [1.585, 0.909, 29.983], [1.712, 0.981, 26.504], [-1.536, 4.6, 27.369], [-1.602, 4.578, 29.494], [-0.008, 3.663, 29.992], [0.151, 3.755, 26.453], [3.164, 1.799, 27.321], [3.151, 1.796, 29.27], [4.733, 0.891, 29.921], [4.66, 0.832, 26.679], [1.561, 4.584, 27.343], [1.542, 4.574, 29.281], [3.138, 3.64, 29.897], [3.061, 3.602, 26.86]]}, "run_times": ["r²SCAN+rVV10 relaxation of the 32-atom cell in our DFT code (32 atoms): 26 s on 16 vCPUs (Intel Xeon).", "HSE06 levels of the 32-atom cell in our DFT code (32 atoms): 26 s on 16 vCPUs (Intel Xeon).", "r²SCAN+rVV10 relaxation of a random cell of 256 atoms in our DFT code, 12 runs (256 atoms): 116 to 851 s each on 32 vCPUs (AMD EPYC, Intel Xeon).", "HSE06 levels of a random cell of 256 atoms in our DFT code, 6 runs (256 atoms): 83 to 185 s each on 32 vCPUs (AMD EPYC, Intel Xeon).", "HSE06 levels of a random cell of 256 atoms in our DFT code, 6 runs (256 atoms): 15 to 18 s each on one H100."]}